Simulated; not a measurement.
{"series": "Ru(C2H5)Cp(CO)* (Cp is cyclopentadienyl, C5H5), on the clean faces of conductors", "what_changes": "the face", "about": "These values are gathered from the members' own records, and the series may have further members that aren't given here. A pair of members is compared in the methods that have both. The methods disagree on it if two put it in opposite orders, each by more than any stated margin, and it's otherwise too close to tell if one is within that margin. Signs are counted likewise. A percentage is null where the mean size is within the margin. Agreement between methods doesn't show that they're right.", "quantities": [{"quantity": "the energy of Ru(solid) + 8 CH4(g) + H2O(g) → Ru(C2H5)Cp(CO)* + 12 H2(g), in eV", "methods_and_checks": ["Plane-wave PAW DFT. rev-vdW-DF2 made the structures and vibrations, from starts that learned potentials proposed, and r²SCAN+rVV10, optB88-vdW and RPBE are single points on those structures. optB88-vdW is close kin to rev-vdW-DF2, so their agreement shows little, and RPBE has no dispersion, so it binds large fragments too weakly. A star marks what is adsorbed. Each fragment is alone in its cell on a clean face, where a film that grows is crowded and rough. Energies are electronic, with no zero-point energy unless they say so. Against 9 binding energies of H, O and small molecules on Ru, Rh and Ir, derived from measurements, the mean absolute error was 0.33 eV (29% of the mean size) in rev-vdW-DF2, 0.49 (43%) in r²SCAN+rVV10, 0.33 (29%) in optB88-vdW and 0.29 (25%) in RPBE. In rev-vdW-DF2, all of them were too strong. RPBE's error is mostly that of NH₃ and two alkanes, which it binds too weakly or not at all. In rev-vdW-DF2, 7 differences between them of over 0.2 eV (0.61 on average) were 25% off, and 100% had the right sign. So rev-vdW-DF2 missed our pass mark (0.2 eV and 25%, with differences under 50% off and 85% right in sign). Trends between faces are barely tested. No measured case had a halogen, a precursor or a large ligand, or was on Mo or a compound. In all 26 whole reactions that were checked against tabulated enthalpies (of metal halides, carbonyls and RuO₄), all four methods put the way from the gaseous precursor to the film too far uphill, by a mean 1.6 to 1.9 eV a molecule (47% to 57% of the mean size). Their spread doesn't show this error, and how it's shared among the steps is unknown."], "members": [{"member": "Ru(0001)", "note": "In DFT 1 of its 4 starts didn't stay whole, and the lowest of those became Ru(CH3CH)Cp(CO)* + H*, so this minimum may be a high and short-lived one, whose energy is no guide to how strongly the face binds it.", "rev-vdW-DF2": 7.08, "r²SCAN+rVV10": 7.71, "optB88-vdW": 7.06, "RPBE": 9.98}, {"member": "Ru(10-11)", "note": "It is 0.73 eV higher in rev-vdW-DF2 in the lowest pose found with no bond past the usual limit.", "rev-vdW-DF2": 5.82, "r²SCAN+rVV10": 6.39, "optB88-vdW": 5.89, "RPBE": 8.88}, {"member": "Ru(10-15)", "note": "It has a ring that lies on the slab, and holds its Ru by only one carbon, so it's well on the way to splitting.", "rev-vdW-DF2": 5.36, "r²SCAN+rVV10": 5.97, "optB88-vdW": 5.41, "RPBE": 8.47}], "agreement": {"margin": 0.05, "all methods but RPBE": {"on_each_member's_sign": {"agree": 3, "disagree": 0}, "on_each_pair's_order": {"agree": 3, "disagree": 0}}, "all methods": {"on_each_member's_sign": {"agree": 3, "disagree": 0}, "on_each_pair's_order": {"agree": 3, "disagree": 0}}, "r²SCAN+rVV10 against rev-vdW-DF2": {"on_each_member's_sign": {"agree": 3, "disagree": 0}, "on_each_pair's_order": {"agree": 3, "disagree": 0}, "mean_difference": 0.603, "mean_absolute_difference_as_percent_of_the_mean_size": 9.9, "mean_absolute_difference_in_changes_between_members_as_percent_of_their_mean_size": 3.5}, "optB88-vdW against rev-vdW-DF2": {"on_each_member's_sign": {"agree": 3, "disagree": 0}, "on_each_pair's_order": {"agree": 3, "disagree": 0}, "mean_difference": 0.0333, "mean_absolute_difference_as_percent_of_the_mean_size": 0.8, "mean_absolute_difference_in_changes_between_members_as_percent_of_their_mean_size": 5.2}, "RPBE against rev-vdW-DF2": {"on_each_member's_sign": {"agree": 3, "disagree": 0}, "on_each_pair's_order": {"agree": 3, "disagree": 0}, "mean_difference": 3.02, "mean_absolute_difference_as_percent_of_the_mean_size": 49.7, "mean_absolute_difference_in_changes_between_members_as_percent_of_their_mean_size": 12.2}}}]}